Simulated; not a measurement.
{"formula": "Cd4SeF6", "space_group": "R-3m", "property": "effective masses", "method": {"name": "r²SCAN without spin–orbit coupling or phonons, as the bare bands' conductivity masses, averaged over each edge's carriers at 300 K", "program": "The DFT code and BoltzTraP2 26.3.1", "known_error": "In our tests against HSE06 with spin–orbit coupling, r²SCAN's mean masses were 8% off for the electrons of 12 semiconductors and 13% off for the holes of nine, which were mostly too light."}, "notes": ["A carrier's mass is the harmonic mean over directions.", "The distance to the next band is the least at one k-point, among the states within 0.1 eV of the edge.", "Spin–orbit coupling splits a degenerate valence top, and can make the holes' density-of-states mass lighter.", "Values are capped at 50 mₑ. A heavier mass is only rough, and the interpolation's noise can make it far too light.", "Coordinates of k are in the reciprocal axes of the conventional cell."], "caution": "The crystal's structure or ground state is in some doubt; see the notes after the results.", "structure": {"cell": {"a": 3.891, "c": 37.386}, "sites": [["Cd", "6c", 0, 0, 0.2071], ["Cd", "6c", 0, 0, 0.3773], ["Se", "3a", 0, 0, 0], ["F", "6c", 0, 0, 0.1459], ["F", "6c", 0, 0, 0.2677], ["F", "6c", 0, 0, 0.4389]], "relaxed_in": "r²SCAN", "starting_structure": "a calculated one from the Alexandria database"}, "values": {"electron_mass_mₑ": 0.24, "electron_masses_by_direction_mₑ": {"in the ab plane": 0.22, "along c": 0.3}, "electron_density_of_states_mass_mₑ": 0.23, "effective_density_of_conduction_states_at_300_K_per_cm3": 2.8e+18, "conduction_bottom_at": "Γ", "distance_to_the_next_conduction_band_eV": 1.57, "hole_mass_mₑ": 1.3, "hole_masses_by_direction_mₑ": {"in the ab plane": 0.85, "along c": "over 50"}, "hole_density_of_states_mass_mₑ": 3.2, "effective_density_of_valence_states_at_300_K_per_cm3": 1.4e+20, "valence_top_at": "zone-boundary point k = (0, 0, 1.5)", "distance_to_the_next_valence_band_eV": 0.0}, "ground_state": {"method": "r²SCAN", "program": "dft", "energy_above_hull_meV_per_atom": 34, "magnetic_order": "none"}, "notes_on_the_results": {"notes": ["The valence band comes within 0.02 eV of its top at Γ too.", "Holes, whose edge lies at the zone-boundary point k = (0, 0, 1.5): 0.85 mₑ in the ab plane and 7200 along c, with a harmonic mean of 1.28. Their band comes within 0.02 eV of that edge at Γ, where the gap counts as direct. Their density-of-states mass, with all bands and valleys, is 3.21 mₑ. Two bands meet at the edge, to within 5 meV.", "The remaining notes are on the crystal's structure and ground state.", "Learned potentials relaxed some other structures of this formula and put them higher, and DFT didn't calculate them, so one may still be lower.", "At its size, the gap in r²SCAN is typically 20 to 40% too narrow, by our tests, and can be under half the real one."]}, "run_times": {"this_property": ["r²SCAN single point with band energies, 3 runs (11 atoms, 128 k-points): from 9 s (bands at 1 k-point) to 16 s (bands at 79 k-points) on 4 vCPUs (Intel Xeon), summing to 38 s.", "r²SCAN single point with band energies, 4 runs (11 atoms, 128 k-points): from 10 s (bands at 151 k-points) to 22 s (bands at 157 k-points) on 16 vCPUs (Intel Xeon), summing to 61 s.", "BoltzTraP2, band interpolation and Boltzmann transport (11 atoms, 3 bands, 412 irreducible k-points): 16 s on 4 vCPUs (Intel Xeon).", "Together these used 20 vCPU-minutes."]}}